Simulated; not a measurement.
{"series": "On fluorinated wurtzite ZnO(10-10), with 11.9 F per nm², one Zn atom takes one acnac after another", "what_changes": "their number", "about": "These values are gathered from the members' own records, and the series may have further members that aren't given here. A pair of members is compared in the methods that have both. The methods disagree on it if two put it in opposite orders, each by more than any stated margin, and it's otherwise too close to tell if one is within that margin. Signs are counted likewise. A percentage is null where the mean size is within the margin. Agreement between methods doesn't show that they're right.", "quantities": [{"quantity": "the energy to take up the last ligand from its acid, in eV", "methods_and_checks": ["A model of a step in thermal atomic layer etching. Materials and reagents are varied systematically, so this pair needn't be a known or workable etch. Each value is the energy of its equation's right side less the left, so a large positive one is a very unfavourable step. What isn't in square brackets is a gas. Each gas is the one written molecule, though some would condense or form dimers, as those of Al and Ga do strongly. Plane-wave PAW DFT, with no zero-point terms. Learned potentials proposed the structures, r²SCAN+rVV10 converged them, and any other method is a single point on those. RPBE has no dispersion term, so can put a state that dispersion binds, as it does a large adsorbed molecule, far too high. This sort missed our check against the temperatures at which chlorosilanes and TiCl₄ begin to etch fluoride powders, which tests only an order. Over 17 cases, the energy of an atom's whole removal from one flat face in r²SCAN+rVV10 put 28 of 38 like pairs (74%) in the measured order, where the mark was 75% and chance gives 50%. Those cases rest on seven slabs, and no other ligand or sort of surface was tested. With two or more ligands on the atom, one search alone can miss a far lower form. "], "members": [{"member": "1", "note": "[surface] + Hacnac → [Zn with 1 acnac] + HF. With 1 acnac, 1 of the surface's own O has changed site. That state's energy includes this, on which the methods can differ much. With 1 acnac, the Zn atom has moved 4.7 Å from its site, and is already partly removed. acnac is 4-iminopent-2-en-2-olate. The whole face can rebuild to a lower form.", "r²SCAN+rVV10": -1.04, "HSE06-D3(BJ)": -0.83, "rev-vdW-DF2": -0.64, "RPBE": 0.72, "ωB97M-V": -1.05}, {"member": "2", "note": "[Zn with 1 acnac] + Hacnac → [Zn with 2 acnac] + HF. With 1 acnac, 1 of the surface's own O has changed site. That state's energy includes this, on which the methods can differ much. With 1 acnac, the Zn atom has moved 4.7 Å from its site, and is already partly removed. With 2 acnac, 1 of the surface's own O has changed site. That state's energy includes this, on which the methods can differ much. With 2 acnac, the Zn atom has moved 4.6 Å from its site, and is already partly removed. acnac is 4-iminopent-2-en-2-olate. The whole face can rebuild to a lower form.", "r²SCAN+rVV10": -0.56, "HSE06-D3(BJ)": -0.61, "rev-vdW-DF2": -0.46, "ωB97M-V": -0.67}]}, {"quantity": "the energy for the atom to leave with its ligands, in eV", "methods_and_checks": ["A model of a step in thermal atomic layer etching. Materials and reagents are varied systematically, so this pair needn't be a known or workable etch. Each value is the energy of its equation's right side less the left, so a large positive one is a very unfavourable step. What isn't in square brackets is a gas. Each gas is the one written molecule, though some would condense or form dimers, as those of Al and Ga do strongly. Plane-wave PAW DFT, with no zero-point terms. Learned potentials proposed the structures, r²SCAN+rVV10 converged them, and any other method is a single point on those. RPBE has no dispersion term, so can put a state that dispersion binds, as it does a large adsorbed molecule, far too high. This sort missed our check against the temperatures at which chlorosilanes and TiCl₄ begin to etch fluoride powders, which tests only an order. Over 17 cases, the energy of an atom's whole removal from one flat face in r²SCAN+rVV10 put 28 of 38 like pairs (74%) in the measured order, where the mark was 75% and chance gives 50%. Those cases rest on seven slabs, and no other ligand or sort of surface was tested. With two or more ligands on the atom, one search alone can miss a far lower form. "], "members": [{"member": "1", "note": "[Zn with 1 acnac] → [vacancy] + ZnF(acnac). With 1 acnac, 1 of the surface's own O has changed site. That state's energy includes this, on which the methods can differ much. With 1 acnac, the Zn atom has moved 4.7 Å from its site, and is already partly removed. Around the vacancy, 1 of the surface's own O has changed site. That state's energy includes this, on which the methods can differ much. The whole face can rebuild to a lower form.", "r²SCAN+rVV10": 3.2, "HSE06-D3(BJ)": 2.81, "rev-vdW-DF2": 2.4, "RPBE": 0.37, "ωB97M-V": 3.12}, {"member": "2", "note": "[Zn with 2 acnac] → [vacancy] + Zn(acnac)₂. With 2 acnac, 1 of the surface's own O has changed site. That state's energy includes this, on which the methods can differ much. With 2 acnac, the Zn atom has moved 4.6 Å from its site, and is already partly removed. Around the vacancy, 1 of the surface's own O has changed site. That state's energy includes this, on which the methods can differ much. The whole face can rebuild to a lower form.", "r²SCAN+rVV10": 3.4, "HSE06-D3(BJ)": 3.07, "rev-vdW-DF2": 2.63, "ωB97M-V": 3.44}]}, {"quantity": "the energy of the whole removal from this site, in eV", "methods_and_checks": ["A model of a step in thermal atomic layer etching. Materials and reagents are varied systematically, so this pair needn't be a known or workable etch. Each value is the energy of its equation's right side less the left, so a large positive one is a very unfavourable step. What isn't in square brackets is a gas. Each gas is the one written molecule, though some would condense or form dimers, as those of Al and Ga do strongly. Plane-wave PAW DFT, with no zero-point terms. Learned potentials proposed the structures, r²SCAN+rVV10 converged them, and any other method is a single point on those. RPBE has no dispersion term, so can put a state that dispersion binds, as it does a large adsorbed molecule, far too high. This sort missed our check against the temperatures at which chlorosilanes and TiCl₄ begin to etch fluoride powders, which tests only an order. Over 17 cases, the energy of an atom's whole removal from one flat face in r²SCAN+rVV10 put 28 of 38 like pairs (74%) in the measured order, where the mark was 75% and chance gives 50%. Those cases rest on seven slabs, and no other ligand or sort of surface was tested. With two or more ligands on the atom, one search alone can miss a far lower form. "], "members": [{"member": "1", "note": "[surface] + Hacnac → [vacancy] + ZnF(acnac) + HF. Around the vacancy, 1 of the surface's own O has changed site. That state's energy includes this, on which the methods can differ much. The whole face can rebuild to a lower form.", "r²SCAN+rVV10": 2.15, "HSE06-D3(BJ)": 1.98, "rev-vdW-DF2": 1.76, "RPBE": 1.09, "ωB97M-V": 2.07}, {"member": "2", "note": "[surface] + 2 Hacnac → [vacancy] + Zn(acnac)₂ + 2 HF. Around the vacancy, 1 of the surface's own O has changed site. That state's energy includes this, on which the methods can differ much. The whole face can rebuild to a lower form.", "r²SCAN+rVV10": 1.79, "HSE06-D3(BJ)": 1.63, "rev-vdW-DF2": 1.52, "RPBE": 1.04, "ωB97M-V": 1.71}], "agreement": {"margin": 0.03, "all methods but RPBE": {"on_each_member's_sign": {"agree": 2, "disagree": 0}, "on_each_pair's_order": {"agree": 1, "disagree": 0}}, "all methods": {"on_each_member's_sign": {"agree": 2, "disagree": 0}, "on_each_pair's_order": {"agree": 1, "disagree": 0}}, "HSE06-D3(BJ) against r²SCAN+rVV10": {"on_each_member's_sign": {"agree": 2, "disagree": 0}, "on_each_pair's_order": {"agree": 1, "disagree": 0}, "mean_difference": -0.165, "mean_absolute_difference_as_percent_of_the_mean_size": 8.4, "mean_absolute_difference_in_changes_between_members_as_percent_of_their_mean_size": 2.8}, "rev-vdW-DF2 against r²SCAN+rVV10": {"on_each_member's_sign": {"agree": 2, "disagree": 0}, "on_each_pair's_order": {"agree": 1, "disagree": 0}, "mean_difference": -0.33, "mean_absolute_difference_as_percent_of_the_mean_size": 16.8, "mean_absolute_difference_in_changes_between_members_as_percent_of_their_mean_size": 33.3}, "ωB97M-V against r²SCAN+rVV10": {"on_each_member's_sign": {"agree": 2, "disagree": 0}, "on_each_pair's_order": {"agree": 1, "disagree": 0}, "mean_difference": -0.08, "mean_absolute_difference_as_percent_of_the_mean_size": 4.1, "mean_absolute_difference_in_changes_between_members_as_percent_of_their_mean_size": 0.0}, "RPBE against r²SCAN+rVV10": {"on_each_member's_sign": {"agree": 2, "disagree": 0}, "on_each_pair's_order": {"agree": 1, "disagree": 0}, "mean_difference": -0.905, "mean_absolute_difference_as_percent_of_the_mean_size": 45.9, "mean_absolute_difference_in_changes_between_members_as_percent_of_their_mean_size": 86.1}}}]}